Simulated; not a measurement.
{"formula": "Cu4AgBi", "space_group": "F-43m", "property": "relaxed structure and formation energy", "method": {"name": "r²SCAN", "program": "dft", "known_error": "On alloys and other crystals with few anions or none in our tests, it missed measured formation enthalpies by 0.05 eV per atom and volumes by 1.5% on average. Its competing phases and elements may have used any of our builds. Put on one zero, their energies agreed within 0.13 meV per atom in nine of ten, but about one magnetic run in fifty ended in another state."}, "notes": ["A learned potential took the relaxation's first steps, and DFT finished it. No distortion of lower symmetry was looked for, except any that an order of spins or orbitals brings, so the crystal may be unstable against one.", "The values with spin–orbit coupling rest on a further run, with no atom moved. All the others leave it out. In our tests on four compounds of Pb, formation energies lay 0.12 eV per atom below measured enthalpies on average without the coupling, and 0.03 below with it.", "The hull is built from a list of measured and predicted phases of these elements, in the same method. Most of those were relaxed by a learned potential and then loosely by DFT, which in a few left the potential's cell as it was.", "In our tests the cohesive energies of 22 transition metals missed by 0.4 eV per atom on average, and a compound carries its elements' errors in proportion.", "Without spin–orbit coupling, which lowers free atoms of Tl, Pb, Bi and Po, the cohesive energy is too high.", "The states at the Fermi level are averaged over about 0.1 eV.", "The formation energy is relative to fcc Cu, fcc Ag and rhombohedral Bi.", "Our list of phases has no other structure of this formula, so none was compared."], "values": {"formation_energy_eV_per_atom": 0.131, "energy_above_hull_meV_per_atom": 131, "cohesive_energy_eV_per_atom": 3.32, "band_gap_eV": 0.0, "states_at_fermi_level_per_eV_per_atom": 0.16, "unenhanced_sommerfeld_coefficient_mJ_per_K2_per_mol_of_atoms": 0.39, "density_g_per_cm3": 10.51, "volume_Å3_per_atom": 15.04, "magnetic_order": "none", "formation_energy_with_spin_orbit_eV_per_atom": 0.159, "band_gap_with_spin_orbit_eV": 0.0, "states_at_fermi_level_with_spin_orbit_per_eV_per_atom": 0.16, "dimensions_of_bonding": 3, "is_polar": false, "nearest_neighbours_Å": {"Cu–Cu": 2.5, "Cu–Ag": 2.95, "Cu–Bi": 2.95}, "neighbours": {"Cu": "6 Cu (3 at 2.50 and 3 at 2.54 Å), 3 Ag at 2.95 Å and 3 Bi at 2.95 Å [icosahedron]", "Ag": "12 Cu at 2.95 Å and 4 Bi at 3.08 Å", "Bi": "12 Cu at 2.95 Å and 4 Ag at 3.08 Å"}, "lowest_mixture_of_other_formulas": [{"formula": "Cu", "share_of_atoms": 0.667}, {"formula": "Ag", "share_of_atoms": 0.167}, {"formula": "Bi", "share_of_atoms": 0.167}], "energy_above_that_mixture_meV_per_atom": 131}, "structure": {"cell": {"a": 7.12}, "sites": [["Cu", "16e", 0.6259, 0.6259, 0.6259], ["Ag", "4a", 0, 0, 0], ["Bi", "4c", 0.25, 0.25, 0.25]], "relaxed_in": "r²SCAN", "before_relaxation": {"source": "a calculated one from the Alexandria database", "space_group": "F-43m", "cell": {"a": 7.212}, "sites": [["Cu", "16e", 0.6257, 0.6257, 0.6257], ["Ag", "4a", 0, 0, 0], ["Bi", "4c", 0.25, 0.25, 0.25]]}}, "notes_on_the_results": {"notes": ["No lower state came from starting with parallel spins.", "Its electrons could fill whole bands, but these overlap the next by at least 1.40 eV."]}, "run_times": {"relaxation_and_ground_state": ["The learned potential PET-MAD, first guess at the structure, which DFT may not use (6 atoms): 11 s on 4 vCPUs (Intel Xeon).", "r²SCAN single point, 5 runs (6 atoms): from 8 s (7×7×7 k-mesh, light settings) to 18 s (5×5×5 k-mesh, spin-polarised) on 4 vCPUs (Intel Xeon), summing to 63 s.", "r²SCAN relaxation (6 atoms, 432 k-points, 5 steps): 13 s on 4 vCPUs (Intel Xeon).", "r²SCAN single point with band energies (6 atoms, 8×8×8 k-mesh, bands at 96 k-points): 19 s on 4 vCPUs (Intel Xeon).", "r²SCAN single point with density of states (6 atoms, 6×6×6 k-mesh, 12×12×12 k-mesh for the density of states): 24 s on 4 vCPUs (Intel Xeon).", "r²SCAN+SOC single point with density of states (6 atoms, 6×6×6 k-mesh, 12×12×12 k-mesh for the density of states): 14 s on 16 vCPUs (Intel Xeon).", "Together these used 12 vCPU-minutes."]}}